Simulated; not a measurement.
{"formula": "Sr4EuCl10", "space_group": "I4/mmm", "property": "band gap", "method": {"name": "HSE06, without phonons or spin–orbit coupling", "program": "our DFT code", "known_error": "In our tests on three rock-salt chalcogenides of divalent europium, HSE06's gap was 1 to 1.5 eV narrower than the measured one, and we have no test on its other compounds."}, "notes": ["The least direct gap is taken within one spin.", "With divalent europium this gap depends on the code: VASP's is usually about 0.3 eV narrower than our DFT code's.", "HSE06 with spin–orbit coupling isn't set up here for magnets.", "Coordinates of k are in the reciprocal axes of the conventional cell.", "The remaining notes are on the crystal's structure and ground state.", "r²SCAN can make the volume of a compound of divalent Eu 5% too small.", "r²SCAN puts europium's filled 4f states too high, so the real gap may be much wider than r²SCAN's.", "r²SCAN+rVV10 can choose the wrong magnetic order, or give one to a crystal that really has none."], "caution": "The crystal's structure or ground state is in some doubt; see the notes after the results.", "structure": {"cell": {"a": 4.907, "c": 34.7}, "sites": [["Sr", "4e", 0, 0, 0.1999], ["Sr", "4e", 0, 0, 0.4004], ["Eu", "2a", 0, 0, 0], ["Cl", "4d", 0, 0.5, 0.25], ["Cl", "8g", 0, 0.5, 0.0495], ["Cl", "8g", 0, 0.5, 0.1498]], "relaxed_in": "r²SCAN+rVV10", "starting_structure": "a guess, made by putting other elements into another crystal's structure, and relaxing or resizing it with learned potentials"}, "values": {"band_gap_eV": 3.86, "gap_type": "indirect", "valence_top_at": "zone-boundary point k = (0.5, 0.5, 0)", "conduction_bottom_at": "Γ", "least_direct_gap_eV": 3.92, "least_direct_gap_at": "zone-boundary point k = (0.5, 0.5, 0)", "band_gap_with_spin_orbit_eV": null}, "ground_state": {"method": "r²SCAN+rVV10", "program": "our DFT code", "energy_above_hull_meV_per_atom": 12, "band_gap_eV": 1.58, "magnetic_order": "ferromagnetic", "kind_of_order_is_decided_in_this_method": false}, "notes_on_the_results": {"notes": ["Both edges belong to the majority spin.", "The remaining notes are on the crystal's structure and ground state.", "The magnetic order is undecided, since the lowest states are too close to rank with confidence."]}, "run_times": {"this_property": ["Our DFT code, HSE06 single point with band energies (15 atoms, 25 k-points, bands at 4 k-points, spin-polarised): 21 s on 16 vCPUs (AMD EPYC)."]}}